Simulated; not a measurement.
{"what": "Modifying a surface, as before an etch: added F, on bare GaAs(110)", "coverage": "16 F atoms in the cell, which is 11.8 per nm², or 8/3 for each (1×1) cell of the unreconstructed face", "series": "The coverage changes, through 2, 4, 6, 8, 12, 16, 18, 24 and 30 in the cell.", "method": "Plane-wave PAW DFT in our DFT code, with a smooth cutoff centred on 570 eV, a Γ-centred 3×3 mesh, a dipole correction, and Gaussian smearing of 0.02 eV, extrapolated to zero. Slabs and gases were relaxed in r²SCAN+rVV10. RPBE, rev-vdW-DF2 and HSE06 are single points on the r²SCAN+rVV10 structures and lattice, and of those only rev-vdW-DF2 has dispersion. The cell keeps the untreated lattice, so a modified layer can be strained. Energies have no zero-point, thermal or spin–orbit terms, and none is a barrier. Each slab's energy had a search for lower electronic states, spin-polarised ones included (a lighter one in HSE06). Each gas is the lowest of a few shapes, in each functional's own lowest spin, which needn't be the measured ground state.", "starting_surface": "Ga₃₀As₃₀, over 135.3 Å². The slab was cut from the bulk crystal, with 5 atomic layers and a bare, relaxed back. The lowest 2 are held.", "search": "Basin hopping with short anneals, on the learned potentials PET-MAD-XS and PET-MAD-S (1.6), which have no spin, tried 16,208 structures, with the added atoms on the surface, in its bonds and beneath it. From the lowest, 200 more were tried on another learned potential. The lowest structures on like materials, at a lower coverage (repeated at other sites), at a neighbouring coverage (after a further search) and with other added elements were also tried here, first on a learned potential. The surface's own atoms could move, but none was added or lost. A structure didn't count if a molecule had come off, if two like added atoms had bonded, if one lay among the held atoms, or if it stood over 6 Å above the starting top. DFT calculated 20 of them and relaxed 6, with PET-MAD-S choosing the optimiser's steps. The lowest in this cell needn't be the real surface's form, nor one that it can reach.", "known_errors": "This kind's check against measurements passed for structures, and missed for energies and levels. In r²SCAN+rVV10, 25 bond lengths of adatoms on metals, Si and Ge were off by a mean 1.3% (0.03 Å), and the commonest site was right in all 30 layers, though for I on Ni(100) the lowest structure was a rebuilt one, and not the measured overlayer. It overbound H, O, Cl and I on metals by a mean 12% of the bond to the free atom (0.41 eV in 14 cases, against a mark of 8%), and by 28% in the four with a halogen. On those 14, rev-vdW-DF2 erred by 12% and RPBE by 5%. They take the lowest calculated coverage, which can be below the measured one. In r²SCAN+rVV10, eight changes of a work function, ionisation energy or electron affinity were off by a mean 38% (0.51 eV, against a mark of 25%), and 11 of 12 measured signs were right. The largest error was 87% (2.6 eV), for O on diamond, where the search found a rebuilt layer that the real surface needn't have. No binding energy was checked on a semiconductor. Against nine measured enthalpies of reactions among main-group gases, the bare electronic energies were off by a mean 2% (0.16 eV) in r²SCAN+rVV10, 8% in RPBE, 5% in rev-vdW-DF2 and 2% in HSE06. Against four of tungsten's fluorides, which also lack spin–orbit coupling, r²SCAN+rVV10 overbound by a mean 7% (0.9 eV). Removal energies haven't been checked against measurements, and aren't etch rates. They can jump by several eV between coverages, with how well the hole heals. Of about 1,600 whose remaining atoms another calculation also reached, a fifth were over 10% lower with the rest in its lowest known form. RPBE's removal energies can be far below the others'. In one test each on Si, TiN and HfO₂, relaxing the slabs in RPBE at its own volume raised them by 1, 5 and 19% (up to 0.65 eV), which closed under a fifth of that difference. A second search, twice as hard and from another seed, ended over 0.05 eV a cell above or below the first in 3 of 78 plain overlayers, and in 33 of 76 rebuilt layers. Those 33 differed by a median 3% of the mean reaction energy (0.04 eV), and four by over 10%. On the same structures and one k-point, VASP differed from our DFT code by a mean 0.7% in both 173 reaction energies (0.01 eV) and 100 removal energies (0.03 eV). Lower structures can still have been missed. A rebuilt layer's shift of levels depends on the structure that its search ended in, which all the methods share. In 76 such layers a second search moved it by a mean 22% (0.24 eV) in r²SCAN+rVV10, and by up to 2 eV, with a change of sign. It moved 78 plain overlayers' shifts by a mean 4%, and seven of those by 0.05 to 0.5 eV.", "lowest_structure_in_r²SCAN+rVV10": "Back bonds broken in the cell: 18. Added atoms that lie beneath a neighbour: 2. Atoms other than H, N, O, S and halogens that lie over 1.2 Å from the starting places that they best match: 4 As (up to 5.0 Å) and 6 Ga (up to 4.0 Å; 2 lifted by over 1.5 Å, and at most 1.7). With so many moved, another matching of the atoms could give far fewer broken and new bonds. New bonds among the surface's own atoms: 4 As–Ga and 8 As–As.", "reaction_energies_eV (negative is downhill)": [{"reaction": "1/2 F₂(g) → F(surface)", "mean_from_the_starting_surface": {"r²SCAN+rVV10": -3.53, "RPBE": -3.04, "rev-vdW-DF2": -3.29, "HSE06": -3.34}, "methods_on_its_sign": "they agree", "mean_from_12_to_16_in_the_cell": {"r²SCAN+rVV10": -3.48, "RPBE": -2.97, "rev-vdW-DF2": -3.21, "HSE06": -3.28}}, {"reaction": "F(g) → F(surface)", "mean_from_the_starting_surface": {"r²SCAN+rVV10": -4.39, "RPBE": -4.02, "rev-vdW-DF2": -4.47, "HSE06": -4.11}, "methods_on_its_sign": "they agree"}, {"reaction": "HF(g) → F(surface) + 1/2 H₂(g)", "mean_from_the_starting_surface": {"r²SCAN+rVV10": -0.72, "RPBE": -0.34, "rev-vdW-DF2": -0.58, "HSE06": -0.43}, "methods_on_its_sign": "they agree"}], "taking_off_an_atom": {"about": "The energy to take one atom of the surface into the gas, alone or with ligands from within 5 Å. PET-MAD-S ranked up to 12 unlike atoms that have enough within that reach, mostly with only their own and the nearest others, and DFT relaxed what the easiest of those left behind. That had no further search, so each value is an upper bound on its reaction's energy in this cell. A lone atom was taken from a modified site. Bonds and moves are net changes, since a like atom can drop into the hole. Only these products were tried.", "from_this_surface": [{"leaves_as": "GaF(g)", "its_unpaired_electrons_in_r²SCAN+rVV10": 0, "energy_eV": {"r²SCAN+rVV10": 3.79, "RPBE": 2.32, "rev-vdW-DF2": 3.0, "HSE06": 3.39}, "methods_on_the_sign": "they agree", "bonds_cut": {"As–Ga": 3}, "its_ligands": "It had 1 of its 1 ligand already.", "atoms_tried": 4, "largest_move_of_the_rest_Å": 0.5, "with_the_rest_in_its_lowest_known_form": {"about": "Another calculation reached a lower structure of the remaining atoms, by taking GaF₃ off the surface with added F (18 in the cell). Getting there from this one may take several hops, which weren't calculated.", "energy_eV": {"r²SCAN+rVV10": 1.86, "RPBE": 0.53, "rev-vdW-DF2": 1.2, "HSE06": 1.35}}}, {"leaves_as": "GaF₃(g)", "its_unpaired_electrons_in_r²SCAN+rVV10": 0, "energy_eV": {"r²SCAN+rVV10": 2.89, "RPBE": 1.03, "rev-vdW-DF2": 2.19, "HSE06": 2.02}, "methods_on_the_sign": "they agree", "bonds_cut": {"As–Ga": 1, "Ga–F": 2}, "its_ligands": "It had 3 of its 3 ligands already.", "atoms_tried": 4, "largest_move_of_the_rest_Å": 1.18}, {"leaves_as": "AsF₃(g)", "its_unpaired_electrons_in_r²SCAN+rVV10": 0, "energy_eV": {"r²SCAN+rVV10": 3.78, "RPBE": 1.75, "rev-vdW-DF2": 2.68, "HSE06": 2.9}, "methods_on_the_sign": "they agree", "bonds_cut": {"As–As": 2, "As–Ga": 1, "Ga–F": 4}, "net_bonds_gained_by_the_rest": {"Ga–F": 1}, "its_ligands": "It had none of its 3 ligands, and took 3 from other atoms.", "atoms_tried": 4, "largest_move_of_the_rest_Å": 1.44}], "from_the_starting_surface": [{"leaves_as": "Ga(g)", "its_unpaired_electrons_in_r²SCAN+rVV10": 1, "energy_eV": {"r²SCAN+rVV10": 5.01, "RPBE": 3.89, "rev-vdW-DF2": 4.36, "HSE06": 4.7}, "methods_on_the_sign": "they agree", "bonds_cut": {"As–Ga": 3}, "net_bonds_gained_by_the_rest": {"As–As": 1}, "atoms_tried": 2, "largest_move_of_the_rest_Å": 1.27}]}, "the_modified_layer": {"about": "All in r²SCAN+rVV10, as means over each group. For the surface's own atoms, two numbers are the values before and after the modification. Bonds are judged by distance. A back bond joins two of the starting surface's atoms, other than H and terminal groups, and counts as broken once it's 25% longer or another atom has gone into it. ICOHP (more negative for a stronger covalent bond, and not a bond energy) and the bond order ICOBI come from our DFT code's own, still provisional projection, and compare only between bonds of the same elements. Bader's charges are left out where their basins are in doubt. Löwdin's depend on the projection, and show only trends.", "added_atoms": [{"atoms": "8 F, bonded to 2 Ga", "height_over_those_Å": 0.22, "Bader_charge_e": -0.76, "Löwdin_charge_e": -0.44, "F–Ga": {"length_Å": 1.914, "range_Å": [1.82, 1.99], "ICOHP_eV": -4.62, "ICOBI": 0.4}}, {"atoms": "6 F, bonded to 1 Ga", "height_over_those_Å": 1.23, "Bader_charge_e": -0.74, "Löwdin_charge_e": -0.5, "F–Ga": {"length_Å": 1.76, "range_Å": [1.73, 1.8], "ICOHP_eV": -6.83, "ICOBI": 0.66}}, {"atoms": "2 F, bonded to 2 Ga, with at least one of those over 0.6 Å above it", "height_over_those_Å": -0.25, "Bader_charge_e": -0.77, "Löwdin_charge_e": -0.44, "F–Ga": {"length_Å": 1.926, "range_Å": [1.9, 1.95], "ICOHP_eV": -4.38, "ICOBI": 0.39}}], "lowest_and_highest_added_atom_over_the_starting_top_Å": [-0.98, 2.74], "mean_distance_to_the_nearest_like_added_atom_Å": {"F": 2.68}, "the_surface's_atoms": [{"atoms": "4 Ga, bonded to 1 F of the added atoms", "rise_Å": -0.16, "Bader_charge_e": [0.73, 1.1], "change_of_Löwdin_charge_e": 0.38, "back_bonds_an_atom": {"before": 4.0, "kept": 3.0, "broken": 1.0}, "kept_back_bonds": {"to": "As", "length_Å": [2.46, 2.439], "ICOHP_eV": [-4.89, -5.08], "ICOBI": [0.786, 0.803]}}, {"atoms": "2 Ga, bonded to 2 F of the added atoms", "rise_Å": 0.9, "Bader_charge_e": [0.68, 1.27], "change_of_Löwdin_charge_e": 0.39, "back_bonds_an_atom": {"before": 3.0, "kept": 1.0, "broken": 2.0, "new": {"As": 2.0}}, "kept_back_bonds": {"to": "As", "length_Å": [2.417, 2.962], "ICOHP_eV": [-5.55, -1.92], "ICOBI": [0.987, 0.313]}}, {"atoms": "2 Ga, bonded to 3 F of the added atoms", "rise_Å": 0.75, "Bader_charge_e": [0.68, 1.78], "change_of_Löwdin_charge_e": 0.89, "back_bonds_an_atom": {"before": 3.0, "kept": 1.0, "broken": 2.0}, "kept_back_bonds": {"to": "As", "length_Å": [2.413, 2.384], "ICOHP_eV": [-5.25, -5.52], "ICOBI": [0.842, 0.824]}}, {"atoms": "2 lifted Ga, bonded to 6 F of the added atoms", "rise_Å": 1.68, "Bader_charge_e": [0.68, 2.22], "change_of_Löwdin_charge_e": 1.13, "back_bonds_an_atom": {"before": 3.0, "kept": 0.0, "broken": 3.0}}], "broken_back_bonds_in_the_cell": 18}, "levels_eV": {"about": "The edges are the highest filled and lowest empty levels on the mesh, from the vacuum over the top face. The whole slab's are often states of its untreated back, so the upper half's take only levels with a third or more of their weight above about the starting slab's middle, and can jump by 1 eV or more as a level crosses that share. They are a thin slab's, which may be surface states, and aren't the bulk's ionisation energy or electron affinity.", "edges": {"r²SCAN+rVV10": {"before": {"whole_slab": [-5.17, -4.08], "upper_half": [-5.17, -4.08]}, "after": {"whole_slab": [-6.98, -5.66], "upper_half": [-6.98, -5.45]}}, "HSE06": {"before": {"whole_slab": [-5.33, -3.91], "upper_half": [-5.33, -3.91]}, "after": {"whole_slab": [-7.22, -5.55], "upper_half": [-7.22, -5.29]}}}, "rise_of_the_vacuum_level_over_the_held_atoms'_potential": {"r²SCAN+rVV10": 1.74, "RPBE": 1.7, "rev-vdW-DF2": 1.72, "HSE06": 1.83}}, "other_structures": {"others_that_r²SCAN+rVV10_relaxed_to_within_0.01_to_0.2_eV_a_cell": 2, "some_with_other_sites_or_bonds (which needn't be the next lowest)": [{"r²SCAN+rVV10_energy_above_this_one_eV_a_cell": 0.05, "added_atoms": "7 F bonded to 2 Ga; 5 F bonded to 2 Ga, with at least one of those over 0.6 Å above it; 4 F bonded to 1 Ga. Broken bonds of the surface's own: 16. New ones: 8."}]}, "structure": {"about": "Relaxed in r²SCAN+rVV10, in Cartesian Å, and without its 36 deepest atoms.", "cell": [[11.98, 0.0, 0.0], [0.0, 11.295, 0.0], [0.0, 0.0, 28.0]], "added": ["F 5.95 1.81 13.20", "F 5.95 7.46 13.20", "F 7.58 0.62 11.35", "F 7.58 6.27 11.35", "F 4.96 0.13 11.31", "F 4.96 5.78 11.31", "F 7.15 3.39 11.28", "F 7.15 9.03 11.28", "F 9.73 9.97 11.21", "F 9.73 4.32 11.21", "F 4.60 8.68 11.13", "F 4.60 3.03 11.13", "F 6.09 1.66 9.53", "F 6.09 7.31 9.53", "F 9.81 1.57 9.48", "F 9.81 7.22 9.48"], "others": ["As 1.54 3.68 11.59", "As 1.54 9.33 11.59", "Ga 6.02 1.81 11.47", "Ga 6.02 7.45 11.47", "Ga 3.61 10.31 10.69", "Ga 3.61 4.67 10.69", "Ga 8.17 10.40 10.54", "Ga 8.17 4.75 10.54", "As 0.13 5.44 10.42", "As 0.13 11.09 10.42", "As 2.03 1.49 10.28", "As 2.03 7.14 10.28", "As 3.95 9.86 8.27", "As 3.95 4.21 8.27", "As 0.05 4.22 8.26", "As 0.05 9.86 8.26", "As 7.99 9.87 8.22", "As 7.99 4.22 8.22", "Ga 9.99 8.46 8.20", "Ga 9.99 2.82 8.20", "Ga 2.00 8.35 8.18", "Ga 2.00 2.71 8.18", "Ga 5.96 2.88 8.08", "Ga 5.96 8.53 8.08"]}, "run_times": ["r²SCAN+rVV10 relaxation of the starting surface in our DFT code, with other functionals' single points (60 atoms): 781 s on 16 vCPUs (AMD EPYC).", "r²SCAN+rVV10 relaxations of a gas in our DFT code, with other functionals' single points, 8 runs (1 to 4 atoms): 29 to 1,851 s each on 8 vCPUs (AMD EPYC, Intel Xeon).", "relaxations with the treatment undone, on the learned potential PET-MAD-S (1.6): 21 s on 16 vCPUs (AMD EPYC 9755).", "r²SCAN+rVV10 relaxations of the surfaces that products leave behind, in our DFT code, with other functionals' single points (59 atoms): 2,454 s on 16 vCPUs (AMD EPYC).", "HSE06 single points in our DFT code, from r²SCAN+rVV10's states (60 atoms): 89 s on one H200.", "basin hopping on the learned potentials PET-MAD-XS and PET-MAD-S (1.6), 5 runs (76 atoms): 1,264 to 3,083 s each on 16 vCPUs (AMD EPYC, Intel Xeon).", "random changes to structures, with no calculation: 4 s on 4 vCPUs (Intel Xeon).", "relaxations with a learned potential, and not DFT, 6 runs (76 atoms): 2 to 34 s each on one shared H100.", "r²SCAN+rVV10 relaxations of a coverage's candidates in our DFT code, with other functionals' single points, 2 runs (76 atoms): 1,704 to 12,604 s each on 16 vCPUs (Intel Xeon).", "r²SCAN+rVV10 relaxations of the surfaces that products leave behind, in our DFT code, with other functionals' single points (74 atoms): 13,130 s on 32 vCPUs (AMD EPYC).", "HSE06 single points in our DFT code, from r²SCAN+rVV10's states (74 atoms): 191 s on one H100.", "a look for atoms to remove, on the learned potential PET-MAD-S (1.6): 42 s on 32 vCPUs (AMD EPYC 9755)."]}